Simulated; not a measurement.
{"formula": "Ni(H2PO4)2·2H2O", "space_group": "P2_1/c", "property": "magnetic ground state among collinear orders", "method": {"name": "r²SCAN+U+rVV10 (U = 2.4 eV on Ni)", "program": "dft", "known_error": "On oxides and halides with a U in our tests, it told rightly whether a magnet has a net moment or is an antiferromagnet in 158 of 184, missed measured ordered moments by 0.3 μB on average, and gave an order to 10 of 11 that really have none. Its competing phases and elements may have used one too. Put on one zero, their energies agreed within 0.13 meV per atom in nine of ten, but about one magnetic run in fifty ended in another state."}, "notes": ["The moments are spins alone, and a site's is that within a sphere whose radius is about 0.4 of its atom's shortest bond.", "In our tests on oxides of divalent Mn or Ni, the gap in r²SCAN with a U was mostly too narrow, by up to 1.8 eV."], "caution": "Some of these results are doubtful; see the notes after them.", "values": {"magnetic_order": "antiferromagnetic", "kind_of_order_is_decided_in_this_method": true, "net_moment_μB_per_formula_unit": 0.0, "site_moments_μB": {"Ni": [1.75, -1.75]}, "list_of_orders": [{"order": "spins opposed in all of the Ni–Ni pairs at 5.21 Å, all at 6.51 Å and all at 7.09 Å", "energy_meV_per_magnetic_atom": -2.8}, {"order": "the ground state's order (spins opposed in none of the Ni–Ni pairs at 5.21 Å, all at 6.51 Å and none at 7.09 Å)", "energy_meV_per_magnetic_atom": -2.6}, {"order": "spins opposed in all of the Ni–Ni pairs at 5.21 Å, half at 6.51 Å and all at 7.09 Å", "energy_meV_per_magnetic_atom": -1.5}, {"order": "spins opposed in all of the Ni–Ni pairs at 5.21 Å, half at 6.51 Å and none at 7.09 Å", "energy_meV_per_magnetic_atom": -1.5}, {"order": "parallel spins", "energy_meV_per_magnetic_atom": 0}]}, "structure": {"cell": {"a": 5.211, "b": 9.792, "c": 8.569, "beta": 124.29}, "sites": [["Ni", "2a", 0, 0, 0], ["H", "4e", 0.1199, 0.2209, 0.5095], ["H", "4e", 0.4126, 0.5755, 0.3393], ["H", "4e", 0.4244, 0.0487, 0.7323], ["H", "4e", 0.4641, 0.611, 0.1017], ["P", "4e", 0.0986, 0.7156, 0.8387], ["O", "4e", 0.0127, 0.1678, 0.8578], ["O", "4e", 0.1325, 0.6306, 0.3631], ["O", "4e", 0.1393, 0.1651, 0.6154], ["O", "4e", 0.4167, 0.6431, 0.9777], ["O", "4e", 0.462, 0.0363, 0.2047]], "relaxed_in": "r²SCAN+U+rVV10 (U = 2.4 eV on Ni)", "starting_structure": "a calculated one from the Materials Project"}, "ground_state": {"method": "r²SCAN+U+rVV10", "program": "dft", "energy_above_hull_meV_per_atom": 0}, "notes_on_the_results": {"notes": ["By their coarse meshes of k-points, the list's energies can be several meV off.", "Spins are parallel out to 5.21 Å, and opposed in all of the Ni–Ni pairs at 6.51 Å and in all at 6.66 Å. The spins form alternating (010) layers, 4.9 Å apart.", "This is the lowest state found from nine collinear starts. The list's distances and energies, per Ni, are from rougher runs with fewer k-points, on the structure relaxed from parallel spins. With the full k-points, and relaxed only where that promised a gain, this state lies 2.6 meV per Ni below parallel spins. Relaxing this order promised next to no gain, so its structure is the one to which the parallel start relaxed. The order that is lowest in the list has no final run to set against this one, so the pattern of the opposed spins is in doubt. The list leaves out further states, from −1.3 up."]}}